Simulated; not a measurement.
{"formula": "DyAs", "space_group": "Fm-3m", "property": "vacancy", "of": {"defect": "Dy vacancy", "charge": 0}, "method": {"name": "r²SCAN supercell, relaxed in a fixed cell", "program": "our DFT code", "known_error": "In 25 pure metals the vacancy's energy was 0.3 eV from the measured one on average and up to 1.1 eV off; no alloy or metallic compound was checked, and of magnetic compounds only two oxides, whose O vacancies were 0.3 and 0.9 eV too high."}, "notes": ["It is in a supercell of 54 atoms that repeats every 12.3 Å.", "Its cell was run without spin, so no moment was looked for. The defect shifts the Fermi level of so small a cell, so the energy can lie 0.5 eV above a lone defect's.", "The 4f electrons of Dy are held in the core, so their moments are left out, and their number can't change beside a vacancy.", "In the compound the chemical potential of Dy is at most its element's, and wherever it is lower, the vacancy costs less by as much.", "The remaining notes are on the crystal's structure and ground state.", "Dy is calculated as trivalent, with its 4f electrons held in the core, so their moment and levels are left out. Its PAW file is pslibrary's, regenerated with an added f projector that was set by agreement with VASP."], "caution": "Some of these results are doubtful; see the notes after them.", "values": {"formation_energy_with_its_atom_put_in_its_element_eV": 6.81, "the_same_with_no_atom_moved_eV": 6.96, "element_as": "hcp Dy (space group P6_3/mmc, with weak ferromagnetic 5d moments in r²SCAN; another order or stacking of that metal may lie slightly lower)", "change_of_net_moment_without_4f_moments_muB": null}, "structure": {"cell": {"a": 5.803}, "sites": [["Dy", "4a", 0, 0, 0], ["As", "4b", 0.5, 0.5, 0.5]], "relaxed_in": "r²SCAN", "starting_structure": "a measured one from the Crystallography Open Database"}, "ground_state": {"method": "r²SCAN", "program": "our DFT code", "energy_above_hull_meV_per_atom": 0, "magnetic_order_without_4f_moments": "none"}, "notes_on_the_results": {"notes": ["The energy with no atom moved is rough, since it adds the gain by relaxing as found on the relaxation's coarser k-points.", "Relaxing moves the nearest atoms: 6 As by 0.03 Å outwards.", "The final run's finer k-points lowered the vacancy's energy by 0.19 eV, which is included. A learned potential (PET-OMat) gave DFT its first guess, and found no other low minimum by pushing the atoms around this vacancy.", "The remaining notes are on the crystal's structure and ground state.", "In r²SCAN the crystal came out without moments, but a metal with much Dy can have a lower state with weak 5d moments, as the element has. The crystal's height above the hull, if any, would then be slightly too high."]}, "run_times": {"this_property": ["The learned potential PET-OMat, relaxations of a supercell with a vacancy (53 atoms, 1 defect position): 29 s on 16 vCPUs (Intel Xeon).", "Our DFT code, r²SCAN relaxation in a fixed cell, 2 runs (16 k-points): 10 s (54 atoms, 4 steps) and 13 s (53 atoms, 5 steps) on 16 vCPUs (AMD EPYC).", "Our DFT code, r²SCAN single point, 3 runs: from 3 s (2 atoms, 432 k-points) to 28 s (53 atoms, 16 k-points) on 4 vCPUs (AMD EPYC), summing to 36 s.", "Our DFT code, r²SCAN single point (53 atoms, 5×5×5 k-mesh): 24 s on 16 vCPUs (AMD EPYC).", "Together these used 23 vCPU-minutes.", "Its runs, timed or not, include those on the perfect crystal, but not any shared ones behind its element's energy."]}}